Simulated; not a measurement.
{"formula": "BaEr2CuO5", "space_group": "Pnma", "property": "formation and cohesive energy", "units": {"formation energy": "eV per atom"}, "notes": ["The measured volume is a single paper's, mostly at room temperature, and other papers' can differ from it by 1 or 2%.", "These energies are for 0 K, without zero-point motion, and without spin–orbit coupling unless their method names it.", "The starting structure is a measured one from the Crystallography Open Database, with 36 atoms in the primitive cell.", "Our PAW files hold the 4f electrons of Er in the core, as those of a trivalent ion, so its 4f moments and levels are left out unless a method treats that shell by name.", "Each ground state has the lowest of a few collinear magnetic orders, which needn't be the real crystal's.", "A method without structure_from relaxed the crystal itself. Its time sums all of its runs on this crystal, with any search of magnetic orders. A method with structure_from starts from that ground state, whose runs its time leaves out, and so does one with relaxed_again_from, which then relaxes the crystal by its own method. Runs on elements and free atoms, which many crystals share, are mostly left out too. Machines differ, so like runs' times can differ severalfold. K-points are counted before symmetry."], "calculated": {"the local density approximation": [{"method": "LDA", "program": "dft", "notes": ["Its PAW files were made for PBE, and in tests two programs' LDA formation energies typically differed by 0.01 eV per atom, and by 0.02 in oxides."], "values": {"formation energy": -3.097}, "volume_above_measured_percent": -5.7, "magnetic_order": "antiferromagnetic", "vCPU_hours": 9.7, "longest_run": "LDA single point with band energies (72 atoms, 54 k-points, bands at 80 k-points, spin-polarised): 8.9 min on 16 vCPUs (Intel Xeon)"}], "GGAs": [{"method": "BLYP", "program": "dft", "values": {"formation energy": -2.823}, "volume_above_measured_percent": 6.5, "magnetic_order": "antiferromagnetic", "vCPU_hours": 12, "longest_run": "BLYP single point with band energies (72 atoms, 45 k-points, bands at 48 k-points, spin-polarised): 13 min on 16 vCPUs (AMD EPYC)"}, {"method": "PBE", "program": "dft", "values": {"formation energy": -2.714}, "volume_above_measured_percent": 2.2, "magnetic_order": "antiferromagnetic", "vCPU_hours": 9.6, "longest_run": "PBE single point with band energies (72 atoms, 48 k-points, bands at 47 k-points, spin-polarised): 7.4 min on 16 vCPUs (AMD EPYC)"}, {"method": "PBEsol", "program": "dft", "values": {"formation energy": -2.829}, "volume_above_measured_percent": -2.5, "magnetic_order": "antiferromagnetic", "vCPU_hours": 10, "longest_run": "PBEsol relaxation (36 atoms, 80 k-points, spin-polarised, 7 steps): 8.4 min on 16 vCPUs (Intel Xeon)"}, {"method": "revPBE", "program": "dft", "values": {"formation energy": -2.554}, "volume_above_measured_percent": 4.7, "magnetic_order": "antiferromagnetic", "vCPU_hours": 10.0, "longest_run": "revPBE single point with band energies (72 atoms, 48 k-points, bands at 48 k-points, spin-polarised): 7.0 min on 16 vCPUs (AMD EPYC)"}, {"method": "RPBE", "program": "dft", "values": {"formation energy": -2.535}, "volume_above_measured_percent": 5.8, "magnetic_order": "antiferromagnetic", "vCPU_hours": 8.8, "longest_run": "RPBE single point with band energies (72 atoms, 48 k-points, bands at 50 k-points, spin-polarised): 6.3 min on 16 vCPUs (AMD EPYC)"}], "GGAs with dispersion forces": [{"method": "PBE+D3", "program": "dft", "values": {"formation energy": -2.803}, "volume_above_measured_percent": -0.3, "magnetic_order": "antiferromagnetic", "vCPU_hours": 8.6, "longest_run": "PBE+D3 single point with band energies (72 atoms, 48 k-points, bands at 47 k-points, spin-polarised): 6.9 min on 16 vCPUs (AMD EPYC)"}, {"method": "revPBE+D3", "program": "dft", "values": {"formation energy": -2.718}, "volume_above_measured_percent": -0.1, "magnetic_order": "antiferromagnetic", "vCPU_hours": 9.7, "longest_run": "revPBE+D3 single point (72 atoms, 48 k-points, spin-polarised): 6.3 min on 16 vCPUs (AMD EPYC)"}], "meta-GGAs": [{"method": "r²SCAN+D3", "program": "dft", "values": {"formation energy": -3.09}, "volume_above_measured_percent": -1.8, "magnetic_order": "antiferromagnetic", "vCPU_hours": 6.1, "longest_run": "r²SCAN+D3 single point with band energies (72 atoms, 48 k-points, bands at 38 k-points, spin-polarised): 3.4 min on 16 vCPUs (Intel Xeon)"}], "hybrid functionals": [{"method": "HSE06+D3", "program": "dft", "values": {"formation energy": -2.98}, "volume_above_measured_percent": -3.8, "magnetic_order": "antiferromagnetic", "vCPU_hours": 53, "longest_run": "HSE06 single point with band energies (72 atoms, 4 k-points, bands at 3 k-points, spin-polarised): 37 min on 32 vCPUs (Intel Xeon)"}, {"method": "r²SCAN0", "program": "dft", "values": {"formation energy": -3.111}, "volume_above_measured_percent": -2.0, "magnetic_order": "antiferromagnetic", "vCPU_hours": 39, "longest_run": "r²SCAN0 relaxation (72 atoms, 3 k-points, spin-polarised, 6 steps): 21 min on 32 vCPUs (AMD EPYC)"}]}}